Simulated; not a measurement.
{"formula": "Pd2ZrAl", "space_group": "Fm-3m", "property": "relaxed structure and ground state", "method": {"name": "optB86b-vdW", "program": "VASP 6.6.1", "in_general": "The crystal is relaxed with density functional theory in VASP, a plane-wave PAW code, using optB86b-vdW, a nonlocal van der Waals functional, with spin. DFT starts from a learned potential's guess (PET-MAD or PET-OMat) where that lies near the starting structure, and from the starting structure too where the guess goes far. A few collinear magnetic orders are tried wherever a moment survives, and the relaxation keeps the starting symmetry unless such an order lowers it. All this is at 0 K, for perfectly ordered crystals, without zero-point energy, spin–orbit coupling or a Hubbard U. VASP gives the energies, forces and stresses, and our own optimiser moves the atoms and the cell, with the stress corrected for the finite cutoff."}, "structure": {"cell": {"a": 6.421}, "sites": [["Pd", "8c", 0.25, 0.25, 0.25], ["Zr", "4a", 0, 0, 0], ["Al", "4b", 0.5, 0.5, 0.5]], "relaxed_in": "optB86b-vdW", "starting_structure": "a calculated one from the Materials Project", "before_relaxation": {"space_group": "Fm-3m", "cell": {"a": 6.425}, "sites": [["Pd", "8c", 0.25, 0.25, 0.25], ["Zr", "4a", 0, 0, 0], ["Al", "4b", 0.5, 0.5, 0.5]]}}, "values": {"volume_Å3_per_atom": 16.54, "density_g_per_cm3": 8.31, "formation_energy_eV_per_atom": -0.817, "band_gap_eV": 0.0, "magnetic_order": "none"}, "notes_on_the_results": {"notes": ["Relaxed Pd₂ZrAl: space group Fm-3m, 4 atoms in the primitive cell, 16.54 Å³ per atom, 8.31 g/cm³", "Neighbours: Pd has 4 Al at 2.78 Å, 4 Zr at 2.78 Å and 6 Pd at 3.21 Å. Zr has 8 Pd at 2.78 Å and 6 Al at 3.21 Å. Al has 8 Pd at 2.78 Å and 6 Zr at 3.21 Å.", "Formation energy: −0.817 eV per atom, from fcc Pd (space group Fm-3m, ferromagnetic in optB86b-vdW, unlike the real metal), hcp Zr (space group P6_3/mmc) and fcc Al (space group Fm-3m).", "Magnetism: no moments. No lower state came from starting with parallel spins.", "Band gap (optB86b-vdW): none, so it is a metal. The density of states at the Fermi level, averaged over about 0.1 eV, is 0.70 per eV per atom."]}, "run_times": {"this_calculation": ["VASP, optB86b-vdW single point, 3 runs (4 atoms, light settings): from 18 s (4×4×4 k-mesh, spin-polarised) to 25 s (7×7×7 k-mesh, spin-polarised) on 16 vCPUs, summing to 61 s.", "The learned potential PET-OMat, finite-difference Hessian to precondition DFT's relaxation, 2 runs (4 atoms): 9 to 10 s each on 4 vCPUs (Intel Xeon).", "VASP, optB86b-vdW relaxation, 2 runs (4 atoms, 3 steps): 40 s (7×7×7 k-mesh) and 1.9 min (12×12×12 k-mesh) on 16 vCPUs.", "VASP, optB86b-vdW single point with band energies (4 atoms, 9×9×9 k-mesh, bands at 72 k-points): 39 s on 16 vCPUs (Intel Xeon).", "Together these used 70 vCPU-minutes."]}}